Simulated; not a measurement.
{"formula": "CsI", "space_group": "Pm-3m", "property": "relaxed structure and ground state", "method": {"name": "r²SCANh", "program": "dft", "in_general": "The crystal is relaxed with density functional theory in a plane-wave PAW code, using r²SCANh, a hybrid of r²SCAN with a tenth of exact exchange, with spin. DFT starts from a learned potential's guess (PET-MAD or PET-OMat) where that lies near the starting structure, and from the starting structure too where the guess goes far. A few collinear magnetic orders are tried wherever a moment survives, and the relaxation keeps the starting symmetry unless such an order lowers it. All this is at 0 K, for perfectly ordered crystals, without zero-point energy, spin–orbit coupling, a Hubbard U or long-range dispersion forces. Here r²SCAN relaxes each crystal first and searches its magnetic orders. r²SCANh then relaxes it again on a coarser k-mesh, and its energy is corrected to the usual mesh by the change that r²SCAN shows between the two. That leaves an error of about 2 meV per atom in an insulator, and up to 20 in a metal. Where both functionals give a crystal no moments and a gap of over 0.15 eV, and r²SCAN shows that the coarser mesh displaces its structure, that is corrected in the same way.", "caveats": ["Spin–orbit coupling, which is left out, may narrow this gap. In our tests on 207 iodides, pooled over methods from PBE and r²SCAN to hybrids and G₀W₀, it took 0.2 eV off the gap in the median, and up to 0.5."]}, "structure": {"cell": {"a": 4.617}, "sites": [["Cs", "1a", 0, 0, 0], ["I", "1b", 0.5, 0.5, 0.5]], "relaxed_in": "r²SCANh", "starting_structure": "a measured one from the Crystallography Open Database", "before_relaxation": {"space_group": "Pm-3m", "cell": {"a": 4.567}, "sites": [["Cs", "1a", 0, 0, 0], ["I", "1b", 0.5, 0.5, 0.5]]}}, "values": {"volume_Å3_per_atom": 49.23, "density_g_per_cm3": 4.38, "formation_energy_eV_per_atom": -1.81, "band_gap_eV": 5.03, "least_direct_gap_eV": 5.13, "magnetic_order": "none"}, "measured": ["Measured at an unlisted temperature: a = 4.567 Å (Wyckoff, Crystal Structures, volume 1, 1963; COD 9008790). The relaxed volume is 3.3% larger."], "notes_on_the_results": {"notes": ["Relaxed CsI: space group Pm-3m, 2 atoms in the primitive cell, 49.23 Å³ per atom, 4.38 g/cm³", "Neighbours: Cs has 8 I at 4.00 Å [CsI₈ cube]. I has 8 Cs at 4.00 Å.", "Formation energy: −1.810 eV per atom, from bcc Cs (space group Im-3m) and solid I₂ (space group Cmce).", "Magnetism: no moments.", "r²SCAN had relaxed the crystal to 49.01 Å³ per atom.", "Band gap (r²SCANh): 5.03 eV, indirect, from M to Γ. The least direct gap is 5.13 eV, at Γ. Spin–orbit coupling, which is left out, may narrow this gap. In our tests on 207 iodides, pooled over methods from PBE and r²SCAN to hybrids and G₀W₀, it took 0.2 eV off the gap in the median, and up to 0.5. On this structure r²SCAN's gap is 4.50 eV, and its least direct gap is 4.59 eV."]}, "run_times": {"this_calculation": ["r²SCAN single point, 3 runs (2 atoms): from 1 s (32 k-points) to 4 s (500 k-points) on 4 vCPUs (Intel Xeon), summing to 7 s.", "r²SCAN relaxation, 2 runs (2 atoms): 3 s (5×5×5 k-mesh, 4 steps) and 3 s (500 k-points, 2 steps) on 4 vCPUs (Intel Xeon).", "r²SCANh relaxation (2 atoms, 32 k-points, 4 steps): 9 s on 16 vCPUs (Intel Xeon).", "r²SCAN single point with band energies, 2 runs (2 atoms, 5×5×5 k-mesh): 2 s (bands at 20 k-points) and 5 s (bands at 51 k-points) on 4 vCPUs (Intel Xeon).", "r²SCANh single point with band energies (2 atoms, 54 k-points, bands at 1 k-point): 5 s on 16 vCPUs (Intel Xeon).", "Together these used 5.1 vCPU-minutes."]}}